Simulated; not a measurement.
{"formula": "Cu2Au4Ga", "space_group": "I4/mmm", "property": "Mössbauer parameters", "of": {"nucleus": "197Au"}, "method": {"name": "r²SCAN", "program": "dft", "known_error": "Those of linear gold(I) were 11 to 38% too small, and those of square-planar gold(III) up to 1.9 mm/s off, most of all where the measured one is near zero."}, "notes": ["Spin–orbit coupling is left out, which can move the gradients at and beside Au. In our tests it moved some heavy elements' by next to nothing, and Bi's in Bi₂Se₃ by over half."], "structure": {"cell": {"a": 5.834, "c": 6.781}, "sites": [["Cu", "4c", 0, 0.5, 0], ["Au", "8f", 0.25, 0.25, 0.25], ["Ga", "2a", 0, 0, 0]], "relaxed_in": "r²SCAN", "starting_structure": "a calculated one from the Alexandria database"}, "values": {"sites": {"Au": {"isomer_shift_mm_per_s": null, "quadrupole_splitting_mm_per_s": 1.65, "Vzz_1e21_V_per_m2": 14.2, "asymmetry": 0.76, "Vzz_axis": "at 58° to its shortest bond (to Cu)"}}}, "ground_state": {"method": "r²SCAN", "program": "dft", "energy_above_hull_meV_per_atom": 40, "magnetic_order": "none"}, "notes_on_the_results": {"notes": ["The parameters are for atoms at rest. Velocities are for the γ ray of 77.3 keV. The splitting has the sign of eQVzz, for the ground level's tabulated quadrupole moment Q of +547 mb (Stone, IAEA, INDC(NDS)-0833, 2021).", "At Au the isomer shift comes out as +1.70 mm/s.", "By Löwdin's projections in the DFT code, Au's d orbitals hold 9.72 electrons, and dxy + dx²−y² − (dxz + dyz)/2 − dz² is −0.07, with z along the axis of Vzz. These counts move charge from anions to cations, so they compare only between sites with like neighbours, and to about 0.03 electron. A positive imbalance makes Vzz more positive, but uneven p orbitals, which aren't counted, often outweigh it.", "The isomer shift is against a source in Pt, from the density at the nucleus by a straight line that is fitted to the measured shifts of 12 sites. It misses those by nearly a fifth of their range, so the shift isn't given as a value."]}, "run_times": {"this_property": ["r²SCAN single point with electric field gradients (7 atoms, 15×15×15 k-mesh): 1.8 min on 4 vCPUs (Intel Xeon).", "r²SCAN single point with electric field gradients on a coarser k-mesh as a check (7 atoms, 12×12×12 k-mesh): 31 s on 4 vCPUs (Intel Xeon).", "r²SCAN single point (7 atoms, 9×9×9 k-mesh): 19 s on 4 vCPUs (AMD EPYC).", "Together these used 11 vCPU-minutes."]}}